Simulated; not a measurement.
{"formula": "MgFe2O4", "space_group": "Imma", "property": "an insulator's band gap by Slater's half-occupation idea, a semilocal stand-in for GW", "method": {"name": "the DFT-1/2 method, starting from the crystal as relaxed in r²SCAN+U (U = 2.5 eV on Fe)", "program": "VASP 6.6.1; Quantum ESPRESSO 7.5 for the free atoms' tabulated potentials", "run_in": "PBEsol-1/2", "in_general": "Ferreira, Marques and Teles's method (2008) adds to PBEsol the change in an atom's potential on losing half an electron, cut off to give the widest gap. It is self-consistent, without spin–orbit coupling. Quantum ESPRESSO's atomic code gives that change in the potential, and VASP the levels. Our own scripts trim the change, add it to the PAW data, choose the shells and radii, and find the band edges.", "caveats": ["Its base functional and its rule for d shells were kept here partly because the alternatives overshot measured gaps further, and this crystal may have been among those compared.", "The real crystal is a cubic spinel that is mostly inverse, with Mg and Fe mixed on the octahedral sites. This is an ordered model of the wholly inverse one, in Imma, whose a and b axes lie at 45° to the cube's."]}, "caution": "Some of these results are doubtful; see the notes after them.", "structure": {"cell": {"a": 5.928, "b": 5.93, "c": 8.367}, "sites": [["Mg", "4a", 0, 0, 0], ["Fe", "4c", 0.25, 0.25, 0.25], ["Fe", "4e", 0, 0.25, 0.6194], ["O", "8h", 0, 0.0133, 0.2483], ["O", "8i", 0.2406, 0.25, 0.0117]], "relaxed_in": "r²SCAN+U (U = 2.5 eV on Fe)", "starting_structure": "a guess, made by putting its elements into the structure of NiFe2O4 from the Materials Project"}, "values": {"band_gap_in_PBEsol-1/2_in_eV": 0.95, "excess_of_the_least_direct_gap_over_the_band_gap_in_PBEsol-1/2_in_eV": 0.52}, "notes_on_the_results": {"notes": ["Band gap in PBEsol-1/2, by VASP, on the structure and in the magnetic order that r²SCAN+U gave: 0.95 eV, from the top of the valence bands at Γ in the spin of the positive moments to the bottom of the conduction bands at Γ in the other. The least direct gap within one spin is 1.47 eV, at Γ.", "In plain PBEsol, the valence top's projection on the atoms' orbitals is 50% O p and 49% Fe d. Half an electron was taken from O 2p.", "The radii were scanned on a coarser k-mesh, where plain PBEsol gives no gap, and its bands overlap by at least 0.29 eV. With O 2p's potential cut off at 1.34, 1.57 and 1.84 Å, the gap is 0.89, 0.96 and 0.68 eV, against 0.00 without it, so 1.50 Å was taken, at the peak of a curve through those. With Fe 3d's potential cut off at 0.48, 0.56 and 0.66 Å, the gap is 0.93, 0.90 and 0.82 eV, against 0.95 without it, so it was left out.", "With the correction, the projection is 55% Fe d and 44% O p at the valence top, and 95% Fe d at the conduction bottom. Both edges have much Fe d in them. The correction lowers all of a shell's orbitals alike, so the method is unreliable for such a gap.", "The method is poor for magnets. In our tests the gaps of Fe₂O₃, MnO and NiO lay 0.6, 1.6 and 3.3 eV under the measured ones, Cr₂O₃'s wasn't widened, and CoO's and EuO's stayed closed. Both spins have the same correction here, but Doumont, Tran and Blaha (2019) did little better on the first five with one that depends on the spin.", "Band gap in r²SCAN+U itself, by our DFT code in the ground state: 1.83 eV, from the top of the valence bands at Γ in the spin of the positive moments to the bottom of the conduction bands at Γ in the other.", "Moments within atomic spheres in PBEsol-1/2: Fe 3.72 to 3.90 μB (r²SCAN+U has 3.78 to 3.94)."], "on_the_method": {"caveats": ["With the correction, the projection is 55% Fe d and 44% O p at the valence top, and 95% Fe d at the conduction bottom. Both edges have much Fe d in them. The correction lowers all of a shell's orbitals alike, so the method is unreliable for such a gap.", "The method is poor for magnets. In our tests the gaps of Fe₂O₃, MnO and NiO lay 0.6, 1.6 and 3.3 eV under the measured ones, Cr₂O₃'s wasn't widened, and CoO's and EuO's stayed closed. Both spins have the same correction here, but Doumont, Tran and Blaha (2019) did little better on the first five with one that depends on the spin."]}}, "run_times": {"this_calculation": ["VASP, PBEsol-1/2 ground state and band-edge search, with the coarser runs that choose the correction (14 atoms, 4×4×4 k-mesh, spin-polarised): 15 min on 16 vCPUs (AMD EPYC)."]}}